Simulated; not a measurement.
{"formula": "V3WSe8", "space_group": "Cm", "property": "one free layer's structure and bands, and the energy to peel it off the crystal", "method": {"name": "r²SCAN+rVV10, with HSE06 for the gap that is marked so", "program": "dft", "known_error": "Layers with moments or a Hubbard U are all but untested against measurement, and in our tests of r²SCAN+rVV10 on others its exfoliation energies lay within the wide scatter of measurements for three crystals and 35% under the one measurement for a fourth, the gaps of 11 monolayers were on average a fifth narrower than tunnelling spectra give on a substrate (which itself narrows them), and the ionisation energies of three dichalcogenides were within 0.15 eV of the usual values on a substrate, so that with the narrow gaps their affinities came out 0.4 to 0.6 eV too large, while wide-gap BN's ionisation energy was 1.5 eV too small. Those tests were all without HSE06."}, "notes": ["Those differ slightly, which adds to the error of any difference between the runs, and can by itself fail a check.", "The gap is called direct or indirect in the zone of the layer's magnetic cell.", "X lies along the layer's a, and Y along its b.", "The layer's other figures leave out spin–orbit coupling.", "The free layer keeps the order of spins that it has within the crystal, and no other was tried.", "The shortest contact between the crystal's layers is Se–Se.", "The layer was relaxed with about 14 Å of vacuum between its images, keeping its symmetry, and wasn't tested for distortions or unstable vibrations. Its cell is converged to about 0.3% by its stress, with any steps made between relaxations in fixed cells.", "The space group and the ground state are the bulk crystal's, as are the sizes of the errors in the later notes, though their warnings about the method hold for the layer too.", "The remaining notes are on the crystal's structure and ground state.", "r²SCAN+rVV10 can choose the wrong magnetic order, or give one to a crystal that really has none."], "caution": "Some of these results are doubtful; see the notes after them.", "values": {"exfoliation_energy_meV_per_Å2": 22.3, "exfoliation_energy_meV_per_atom": 71, "layer_band_gap_eV": 0.37, "layer_gap_is_direct": null, "layer_least_direct_gap_eV": 0.42, "layer_least_direct_gap_at": "S", "layer_band_gap_hse06_eV": 0.84, "layer_band_gap_with_spin_orbit_eV": 0.31, "layer_ionisation_energy_eV": 5.85, "layer_electron_affinity_eV": 5.48, "layer_magnetic_order": "antiferromagnetic", "layer_thickness_between_outermost_nuclei_Å": 3.27, "layer_strain_when_freed_percent": 0.0, "layer_spacing_in_the_crystal_Å": 6.42, "shortest_contact_between_layers_Å": 3.7}, "structure": {"free_layer": {"layer_group_in_its_standard_setting": "pm2m", "cell": {"a": 3.32, "b": 23.084, "gamma": 90.0}, "columns": ["element", "x", "y", "height_Å", "moment_within_its_sphere_μB"], "atoms": [["V", 0.0, 0.0211, 0.0, 1.14], ["V", 0.0, 0.2683, 0.0, -0.78], ["V", 0.0, 0.5211, 0.0, -1.14], ["V", 0.0, 0.7683, 0.0, 0.78], ["V", 0.5, 0.3955, 0.0, -1.02], ["V", 0.5, 0.8955, 0.0, 1.02], ["W", 0.5, 0.149, 0.0, 0.2], ["W", 0.5, 0.649, 0.0, -0.2], ["Se", 0.5, 0.2315, -1.635, 0.05], ["Se", 0.5, 0.7315, -1.635, -0.05], ["Se", 0.0, 0.1046, -1.62, -0.03], ["Se", 0.0, 0.6046, -1.62, 0.03], ["Se", 0.5, 0.4788, -1.583, 0.1], ["Se", 0.5, 0.9788, -1.583, -0.1], ["Se", 0.0, 0.3535, -1.571, 0.09], ["Se", 0.0, 0.8535, -1.571, -0.09], ["Se", 0.0, 0.3535, 1.571, 0.09], ["Se", 0.0, 0.8535, 1.571, -0.09], ["Se", 0.5, 0.4788, 1.583, 0.1], ["Se", 0.5, 0.9788, 1.583, -0.1], ["Se", 0.0, 0.1046, 1.62, -0.03], ["Se", 0.0, 0.6046, 1.62, 0.03], ["Se", 0.5, 0.2315, 1.635, 0.05], ["Se", 0.5, 0.7315, 1.635, -0.05]], "relaxed_in": "r²SCAN+rVV10"}, "bulk_crystal": {"cell": {"a": 12.991, "b": 3.32, "c": 11.542, "beta": 98.62}, "sites": [["V", "2a", 0, 0, 0], ["V", "2a", 0.0006, 0, 0.5057], ["V", "2a", 0.5, 0, 0.2512], ["W", "2a", 0.5004, 0, 0.7443], ["Se", "2a", 0.1225, 0, 0.3556], ["Se", "2a", 0.1263, 0, 0.8549], ["Se", "2a", 0.3736, 0, 0.5577], ["Se", "2a", 0.3769, 0, 0.0639], ["Se", "2a", 0.6234, 0, 0.1054], ["Se", "2a", 0.6279, 0, 0.601], ["Se", "2a", 0.8743, 0, 0.8119], ["Se", "2a", 0.878, 0, 0.3147]], "relaxed_in": "r²SCAN+rVV10", "starting_structure": "a guess, made by putting other elements into another crystal's structure, and relaxing or resizing it with learned potentials"}}, "ground_state": {"method": "r²SCAN+rVV10", "program": "dft", "energy_above_hull_meV_per_atom": 21, "magnetic_order": "antiferromagnetic"}, "notes_on_the_results": {"notes": ["The layer's gap comes out indirect, with its valence top at a point 0.7 of the way from Γ to X and its conduction bottom at S, but by under 0.1 eV, too little for the method to settle.", "In HSE06, by the DFT code, at the same positions and without spin–orbit coupling, the layer's gap is 0.84 eV. The crystal's gap in HSE06 is 0.70 eV.", "In the DFT code's r²SCAN+rVV10, the layer's gap is 0.31 eV with spin–orbit coupling and 0.37 eV without. The run with the coupling was started with the spins along the layer's normal.", "The cell given is the layer's magnetic one, with 2 times the area of its chemical cell.", "The remaining notes are on the crystal's structure and ground state.", "Calculated moments can open a gap as narrow as this crystal's in one that is really a metal, as r²SCAN's do in TaSe₂, though a real gap may also be wider."]}, "run_times": {"this_property": ["r²SCAN+rVV10 single point, 7 runs (24 atoms, spin-polarised): from 41 s (20 k-points, cell with vacuum) to 7.3 min (561 k-points) on 16 vCPUs (AMD EPYC), summing to 30 min.", "r²SCAN+rVV10 single point, 2 runs (24 atoms, 561 k-points, spin-polarised): 5.8 to 6.1 min each on 32 vCPUs (AMD EPYC).", "r²SCAN+rVV10 relaxation in a fixed cell, 3 runs (24 atoms, 51 k-points, spin-polarised, cell with vacuum): from 1.9 min (5 steps) to 2.6 min (6 steps) on 16 vCPUs (AMD EPYC), summing to 7.1 min.", "r²SCAN+rVV10 single point with band energies, 7 runs (24 atoms, spin-polarised, cell with vacuum): from 52 s (12 k-points, bands at 12 k-points) to 2.5 min (20 k-points, bands at 39 k-points) on 16 vCPUs (AMD EPYC), summing to 13 min.", "HSE06 single point with band energies, 3 runs (24 atoms, spin-polarised): from 2.2 min (20 k-points, bands at 9 k-points) to 4.2 min (5 k-points, bands at 6 k-points, cell with vacuum) on 32 vCPUs (AMD EPYC), summing to 9.2 min.", "PBEsol+U single point, 12 runs (24 atoms, spin-polarised): from 28 s (10 k-points) to 69 s (5 k-points, cell with vacuum) on 4 vCPUs (AMD EPYC), summing to 8.6 min.", "PBEsol+U search for the lowest filling of the orbitals, 2 runs (24 atoms, spin-polarised, light settings): 1.9 min (10 k-points) and 2.4 min (5 k-points, cell with vacuum) on 16 vCPUs (AMD EPYC).", "PBEsol+U single point (24 atoms, 5 k-points, spin-polarised, cell with vacuum): 1.9 min on 4 vCPUs (AMD EPYC).", "HSE06 single point with band energies, 2 runs (24 atoms, spin-polarised): 12 min (20 k-points, bands at 3 k-points) and 51 min (5 k-points, bands at 6 k-points, cell with vacuum) on 32 vCPUs (AMD EPYC).", "HSE06 single point with band energies, with its SCF unconverged (24 atoms, 20 k-points, bands at 3 k-points, spin-polarised): 3.4 min on 32 vCPUs (AMD EPYC).", "r²SCAN+rVV10+SOC single point with band energies (24 atoms, 12 k-points, bands at 12 k-points, cell with vacuum): 22 min on 16 vCPUs (AMD EPYC).", "Together these used 68 vCPU-hours."]}}